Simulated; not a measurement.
{"formula": "PdN2F2", "space_group": "C2/m", "property": "Bader charges", "method": {"name": "r²SCAN+rVV10, with Bader's analysis of the density", "program": "our DFT code", "known_error": "In our tests on over 100 crystals, our DFT code's and VASP's mean charges of an element differed by 0.01 e in the median, and by about 0.3 e at most, in perchlorates, where our DFT code's match a calculation with all the electrons."}, "notes": ["A Bader charge is not an oxidation state: in a salt it's usually smaller, and in an alloy it also counts how the atoms share the space.", "Our own script averages the atoms' charges, and gives any maximum of the density on a bond between two like atoms of a non-metal or metalloid to those atoms."], "caution": "The crystal's structure or ground state is in some doubt; see the notes after the results.", "structure": {"cell": {"a": 7.468, "b": 3.037, "c": 6.966, "beta": 90.06}, "sites": [["Pd", "2a", 0, 0, 0], ["N", "4i", 0.0574, 0, 0.4513], ["F", "4i", 0.3711, 0, 0.1271]], "relaxed_in": "r²SCAN+rVV10", "starting_structure": "a calculated one from the Alexandria database"}, "values": {"mean_charges_e": {"Pd": 1.17, "N": 0.0, "F": -0.58}, "mean_basin_volumes_Å3": {"Pd": 17.3, "N": 16.5, "F": 13.8}}, "ground_state": {"method": "r²SCAN+rVV10", "program": "our DFT code", "energy_above_hull_meV_per_atom": 128, "magnetic_order": "none"}, "notes_on_the_results": {"notes": ["The remaining notes are on the crystal's structure and ground state.", "The crystal's relaxation began in space group P-1 with 5 atoms in the primitive cell, and ended within 0.03 Å of the higher symmetry of space group C2/m.", "In our tests on compounds of Rh, Ir, Pd, Pt or Au with oxygen or a halogen, so narrow a gap in r²SCAN+rVV10 was typically 45 to 65% narrower than HSE06's, which may itself be too wide."]}, "run_times": {"this_property": ["Our DFT code, r²SCAN+rVV10 single point with Bader charges (5 atoms, 540 k-points): 21 s on 4 vCPUs (AMD EPYC)."]}}